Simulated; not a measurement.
{"formula": "CsYHgSe3", "space_group": "Cmcm", "property": "lattice thermal conductivity", "of": {"temperature_K": 600}, "method": {"name": "the phonons' Boltzmann equation with three-phonon, four-phonon and isotope scattering, and wave-like tunnelling between branches, on forces from r²SCAN+rVV10", "program": "The DFT code, phono3py 4.13 and FourPhonon 1.3, with our own scripts for the force constants", "known_error": "In our tests near 300 K, some in PBEsol, crystals that were too anharmonic for this method or had imaginary modes came out at 0.3 to 4 times the measured value."}, "notes": ["An element's sites are numbered in the order in which the structure lists them.", "Wavevectors q are in the reciprocal axes of the conventional cell. After ≡ comes the shortest equivalent one.", "The values leave out spin–orbit coupling.", "The remaining notes are on the crystal's structure and ground state.", "The gap in r²SCAN+rVV10 is typically 20 to 30% too narrow, by our tests."], "caution": "Some of these results are doubtful; see the notes after them.", "values": {"conductivity_W_per_m_K": null}, "structure": {"cell": {"a": 4.237, "b": 15.836, "c": 11.044}, "sites": [["Cs", "4c", 0, 0.2563, 0.25], ["Y", "4a", 0, 0, 0], ["Hg", "4c", 0, 0.549, 0.25], ["Se", "4c", 0, 0.9401, 0.25], ["Se", "8f", 0, 0.3777, 0.5401]], "relaxed_in": "r²SCAN+rVV10", "starting_structure": "a measured one from the Crystallography Open Database"}, "ground_state": {"method": "r²SCAN+rVV10", "program": "dft", "energy_above_hull_meV_per_atom": 0, "magnetic_order": "none"}, "notes_on_the_results": {"notes": ["The conductivity isn't settled, since in displacements as large as thermal motion's at 600 K the cubic forces are 32.2% of the harmonic ones, and we trust force constants of the lattice at rest only up to 30%. Its phonons' widths are on average 7.4% of their frequencies. The fitted force constants give no imaginary phonon.", "The solution itself came to 0.55 W/(m K), as a mean over directions. That and the figures below may be far off, and count as no values. In our tests, crystals that were too anharmonic mostly came out at 0.4 to 0.9 times their measured conductivities, but CuI at 4 times. The force constants were fitted to the forces in 118 randomly displaced supercells, with Born charges found by perturbation theory with r²SCAN.", "By direction, the solution came to 0.76 W/(m K) along a, 0.28 along b and 0.60 along c.", "The heat capacity is 1.33 MJ/(m³ K). In displacements as large as classical thermal motion's, the cubic forces are 32% of the harmonic ones. The strongest bonds set that figure, which says little of a loosely held atom. Over all the modes, most of which carry little heat, the phonons' widths are on average 7.4% of their frequencies. Four-phonon collisions make 23% of the scattering of those that carry the heat.", "Half of the heat is carried by phonons below 31 cm⁻¹, and nine tenths below 105, in a spectrum that reaches 217. Half is carried by free paths of over 4.2 nm, in modes that hold 2.0% of the heat capacity. Half is carried by phonons that are faster than 1.6 km/s, and half by those that live longer than 3.6 ps. These medians follow whichever modes still carry the heat, so more scattering can raise them. Those figures are of the mean over directions. In the worst one, half of the heat is carried by modes that hold 0.25% of the heat capacity, and the carriers' velocities have a median component that way of 1.1 km/s, and their lifetimes a median of 7.5 ps. In the best, those are 1.5%, 1.5 km/s and 2.4 ps.", "By frequency, in steps of 20 cm⁻¹ from zero, the shares of the heat are 27, 31, 12, 10, 8, 4, 1 and 2%, with 5% above 160. By branch, counted from the lowest at each wavevector, the first 6 carry 13, 20, 21, 4, 2 and 1%, and the other 30 together 39%.", "These are the 8 modes with the largest shares of the heat on this mesh of 750 wavevectors, each with its number of equivalent wavevectors, its frequency, speed and lifetime, and their joint share: branch 3 at q = (1/15, 0, 0), ×2, 17 cm⁻¹, 3.0 km/s, 32 ps, 3.8%; branch 2 at q = (1/15, 0, 0), ×2, 10 cm⁻¹, 1.8 km/s, 59 ps, 2.5%; branch 3 at q = (0, 0, 1/5), ×2, 22 cm⁻¹, 3.2 km/s, 14 ps, 2.2%; branch 3 at q = (1/15, 0, 1/5), ×4, 25 cm⁻¹, 2.8 km/s, 11 ps, 2.1%; branch 3 at q = (0, 1/5, 0), ×2, 10 cm⁻¹, 2.4 km/s, 36 ps, 2.0%; branch 2 at q = (0, 0, 1/5), ×2, 11 cm⁻¹, 1.7 km/s, 41 ps, 1.9%; branch 3 at q = (1/15, 1/5, 1/5), ×8, 27 cm⁻¹, 2.7 km/s, 6.2 ps, 1.9%; branch 3 at q = (0, 1/5, 1/5), ×4, 23 cm⁻¹, 3.1 km/s, 7.2 ps, 1.6%. The modes nearest Γ also stand for the longer waves that the mesh misses, so their shares, and those of the lowest frequencies, depend on the mesh. The four-phonon rates are sampled at random, so the lifetime and share of a mode that is scattered mostly that way can be far off.", "It would be 27% higher without four-phonon scattering, the same with one isotope of each element, and the same by relaxation times, which treat every collision as resisting the flow. Tunnelling between modes gives 23% of it, or 0.12 W/(m K), which is left out of the shares of the heat above. Our own correction for the longest sound waves, which phono3py's mesh samples poorly, gives 9% of the conductivity. In grains of 100 nm, whose walls scatter every phonon, it is 0.49 W/(m K), or 89% as much. That includes 0.12 W/(m K) of tunnelling, which was calculated again with the walls' scattering added to the modes' widths. Of the heat in those grains, tunnelling aside, half is carried below 38 cm⁻¹ and nine tenths below 116, and the lowest three branches carry 47%. With tunnelling, the conductivity within such a grain is 0.68 W/(m K) along a, 0.24 along b and 0.55 along c. Tunnelling isn't calculated again for the mean values without four-phonon scattering and with one isotope of each element, but is held at 0.12 W/(m K).", "By the fitted force constants, the lowest optical mode at Γ is 34 cm⁻¹, moving the atoms mostly along b, with 67% of its kinetic energy on Hg, 17% on Cs and 16% on Se (11% on Se1); and the lowest mode of the waves that double the cell, at the zone-boundary point q = (1, 0, 0) ≡ (0, 1, 0), is 21 cm⁻¹, moving the atoms mostly along c, with 41% of its kinetic energy on Se (23% on Se2 and 18% on Se1), 39% on Hg and 20% on Y. Under 40 cm⁻¹ the fit can be off by tens of cm⁻¹, and can hide a weak instability. A mode can be low because its atoms are heavy, so these shares needn't show which atom is held most loosely.", "At 600 K its phonons are strongly damped. Heat then also shifts their frequencies, which is left out, and can change the value by a third or more.", "A separate calculation of its harmonic spectrum, by frozen waves, found no imaginary mode at its own wavevectors."]}, "run_times": {"this_property": ["Drawing of randomly displaced supercells: 1 s on 4 vCPUs (Intel Xeon).", "r²SCAN+rVV10 single point, 122 runs: from 11 s (48 atoms, 4 k-points) to 45 s (60 atoms, 12 k-points) on 16 vCPUs, summing to 38 min.", "r²SCAN DFPT permittivity and Born charges with their ground state (12 atoms, 40 k-points, further k-points of its own for the field's response): 2.2 min on 16 vCPUs (Intel Xeon).", "phono3py and FourPhonon, phonon Boltzmann transport with three-phonon scattering and randomly sampled four-phonon processes, after a fit of force constants to given forces (12 atoms, 750 three-phonon q-points): 5.3 min on 16 vCPUs (AMD EPYC).", "Together these used 12 vCPU-hours."]}}